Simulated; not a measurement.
{"material": "Au on Ga₂AsP(001)", "family": "semiconductors under one contact", "design": {"semiconductor": "Ga2AsP", "face": "(001)", "contact": "Au"}, "name": "Au on Ga₂AsP(001)", "semiconductor": "Ga2AsP", "semiconductor_face": "(001)", "contact": "Au", "contact_structure": "fcc", "contact_space_group": "Fm-3m", "spin": "none, so any magnetic order is left out", "terminating_element": null, "segregated_element": null, "method": "Periodic cells of alternating semiconductor and contact, each with two interfaces and its own orientation of the contact, which takes the strain. The learned potential PET-MAD chose each cell's endings and arrangement. Our DFT code then relaxed all but the semiconductor's middle in r²SCAN (PAW, 480 eV). A barrier joins r²SCAN's Fermi level to the bulk's HSE06 band edges through the electrostatic potential in that middle, with spin–orbit coupling in the valence edge. It and the interface energy are means of the cell's two interfaces. The interface energy is against the bulk semiconductor and the strained contact, whose strain energy is the learned potential's, at the chemical potentials given, which are in the middle of any range that is left free, and against the pure element for any added atoms. That with no reservoir has each cell at the potentials that favour it least, of those that the two crystals allow with the difference between the two mixed elements held as given. A relaxation has settled once its forces are under 0.12 eV/Å and the next step promises under 0.03 eV, or once they are under 0.35 eV/Å and two steps have gained under 0.03 eV.", "check_against_measurements": {"summary": "The calculated electron barriers were compared with 84 published values, for cleanly laid metals and a few silicides on 16 semiconductors, and their difference between two semiconductors under one contact was 0.42 eV off (root mean square), or 0.38 eV without two partly finished cases. Diamond, SiC, GaN and ZnO were then set aside, as their barriers had been 0.6 to 1.2 eV off in separate checks of changing the contact, and on the other eleven it was 0.30 eV off, against 0.58 eV for predicting none, with barriers that were 0.16 eV too low on average, and nearly 0.4 eV on ZnS, ZnTe and CdTe. The difference between two contacts on one III–V crystal was worse than predicting none, and so was that between two nitrides or other such compounds on Si or Ge. On Ge, counting a later comparison, six of the seven contacts that were calculated under 0.35 eV measure 0.49 to 0.60. The ordered alloys, InAs, GaSb, AlSb, AlP, BP, BAs, BeTe, CdSe, the polar faces of CdS, compound contacts on any of these but Si and Ge, hole barriers, interface energies and the effect of changing the face are unchecked.", "properties": {"electron barrier": {"bar": "missed, with an error in a change of 0.42 eV, against a bar of 0.40 and 1.50 for predicting no change, once two partly finished cases are counted", "least_change_taken_as_resolved": "0.45 eV"}}, "failed": {"a barrier's change between two contacts on one III–V crystal": "an error in a change of 0.22 eV, against a bar of 0.40 and 0.17 for predicting no change", "a barrier's change between two nitrides or other such compounds on Si or Ge": "an error in a change of 0.36 eV, against a bar of 0.40 and 0.26 for predicting no change"}}, "notes": ["arsenic's chemical potential is against its layers as r²SCAN relaxed them, which lie much further apart than in grey arsenic", "every interface is clean and at 0 K; the search lets the outer 3 to 4 Å of each crystal mix, which for a reactive metal can take up most or all of the contact, as that may be only 11 Å thick", "the search is short and can miss the lowest arrangement, and the barriers have no image lowering or band bending", "the k-mesh is shifted to leave out the zone's centre, so states at a band's very edge aren't sampled; a negative barrier means that the Fermi level lies in the band, and its size is rough", "VASP supplied the band edges' small steps from the k-mesh to the true extrema, and the spin–orbit shift", "the two mixed elements' chemical potentials differ as the energies of formation of GaAs and GaP do, or as nearly as the contact allows", "Ga₂AsP is an ordered crystal, which stands for the alloy with equal parts"], "caution": "Some of these results are doubtful; see the notes after them.", "electron_barrier_eV": 1.2, "hole_barrier_eV": 0.61, "hse06_band_gap_eV": 1.81, "interface_energy_J_per_m2": 0.52, "interface_energy_with_no_reservoir_J_per_m2": 0.76, "values_are": "means over the cells", "cells_without_a_result": 0, "barrier_standard_error_eV": 0.07, "barrier_standard_error_is": "from the 0.14 eV by which such a contact's cells usually scatter", "chemical_potentials_against_the_elements_eV": {"Ga": -0.44, "As": -0.44, "P": -0.59, "Au": 0.0}, "cells": [{"contact_face": "(110)", "contact_strains_percent": [1.1, -4.7], "area_angstrom2": 92.7, "formula": "As30Au71Ga61P24", "electron_barrier_eV": 1.19, "hole_barrier_eV": 0.61, "interface_energy_J_per_m2": 0.45, "rough_electron_barriers_at_the_semiconductors_upper_and_lower_faces_from_the_field_in_its_middle_eV": [1.28, 1.11], "k_mesh": [4, 2, 1], "largest_force_eV_per_angstrom": 0.027, "relaxation_settled": true, "thickest_mixed_layer_angstrom": 0.6, "contact_atoms": 71, "contact_atoms_over_3.6_angstrom_from_the_semiconductors": 47, "structure_from_the_learned_potential": {"lattice_angstrom": [[0.0, 7.861, 0.0], [-11.791, 0.0, 0.0], [4.414, 3.929, 41.059]], "species": ["Au", "Au", "Au", "Au", "Au", "Au", "Au", "Au", "Au", "Au", "Au", "Au", "Au", "Au", "Au", "Au", "Au", "Au", "Au", "Au", "Au", "Au", "Au", "Au", "Au", "Ga", "Ga", "Ga", "Ga", "Ga", "Ga", "As", "As", "As", "As", "As", "As", "Ga", "Ga", "Ga", "Ga", "Ga", "Ga", "P", "P", "P", "P", "P", "P", "Ga", "Ga", "Ga", "Ga", "Ga", "Ga", "As", "As", "As", "As", "As", "As", "Ga", "Ga", "Ga", "Ga", "Ga", "Ga", "P", "P", "P", "P", "P", "P", "Ga", "Ga", "Ga", "Ga", "Ga", "Ga", "As", "As", "As", "As", "As", "As", "Ga", "Ga", "Ga", "Ga", "Ga", "Ga", "P", "P", "P", "P", "P", "P", "Ga", "Ga", "Ga", "Ga", "Ga", "Ga", "As", "As", "As", "As", "As", "As", "Ga", "Ga", "Ga", "Ga", "Ga", "Ga", "P", "P", "P", "P", "P", "P", "Ga", "Ga", "Ga", "Ga", "Ga", "Ga", "As", "As", "As", "As", "As", "As", "Ga", "Ga", "Ga", "Ga", "Ga", "Ga", "Au", "Au", "Au", "Au", "Au", "Au", "Ga", "Au", "Au", "Au", "Au", "Au", "Au", "Au", "Au", "Au", "Au", "Au", "Au", "Au", "Au", "Au", "Au", "Au", "Au", "Au", "Au", "Au", "Au", "Au", "Au", "Au", "Au", "Au", "Au", "Au", "Au", "Au", "Au", "Au", "Au", "Au", "Au", "Au", "Au", "Au", "Au"], "cartesian_positions_angstrom": [[-0.434, -0.009, -16.421], [-0.434, 3.938, -16.422], [-3.503, -0.011, -16.425], [-3.502, 3.938, -16.425], [-9.272, 3.943, -16.191], [-6.439, 3.942, -16.193], [-6.439, 7.845, -16.194], [-9.271, 7.846, -16.191], [-1.97, 1.963, -15.064], [-1.967, 5.893, -14.992], [-4.988, 1.961, -14.809], [-10.732, 1.962, -14.815], [-4.961, 5.892, -14.767], [-10.763, 5.894, -14.772], [-7.859, 5.892, -14.512], [-7.859, 1.96, -14.521], [-3.392, 3.973, -13.475], [-0.54, 3.97, -13.48], [-3.391, 7.808, -13.474], [-0.54, 7.814, -13.478], [-9.478, 0.004, -13.007], [-6.248, 0.003, -13.003], [-6.25, 3.914, -13.004], [-9.478, 3.918, -13.009], [-1.967, 1.962, -12.161], [-4.413, 7.868, -11.215], [-4.414, 3.922, -11.216], [-11.313, 7.862, -11.217], [-11.315, 3.914, -11.219], [-7.867, 3.929, -11.118], [-7.866, 7.864, -11.117], [-3.991, 5.895, -9.821], [-11.727, 5.887, -9.822], [-3.998, 1.965, -9.795], [-11.72, 1.958, -9.794], [-7.86, 1.965, -9.686], [-7.859, 5.896, -9.691], [-1.964, 5.892, -8.405], [-1.965, 1.963, -8.371], [-5.884, 5.896, -8.275], [-9.835, 5.894, -8.275], [-9.818, 1.964, -8.249], [-5.903, 1.966, -8.249], [-9.83, 7.853, -6.935], [-9.83, 3.935, -6.934], [-5.893, 7.855, -6.935], [-5.893, 3.936, -6.934], [-1.965, 7.854, -7.008], [-1.965, 3.933, -7.007], [-7.861, 7.862, -5.61], [-7.861, 3.931, -5.61], [-3.93, 7.862, -5.61], [-3.93, 3.931, -5.61], [0.0, 0.0, -5.61], [0.0, 3.931, -5.61], [-7.861, 1.965, -4.171], [-7.861, 5.896, -4.171], [-3.93, 1.965, -4.171], [-3.93, 5.896, -4.171], [-11.791, 1.965, -4.171], [-11.791, 5.896, -4.171], [-9.826, 1.965, -2.731], [-9.826, 5.896, -2.731], [-5.896, 1.965, -2.731], [-5.896, 5.896, -2.731], [-1.965, 1.965, -2.731], [-1.965, 5.896, -2.731], [-9.826, 7.862, -1.39], [-9.826, 3.931, -1.39], [-5.896, 7.862, -1.39], [-5.896, 3.931, -1.39], [-1.965, 7.862, -1.39], [-1.965, 3.931, -1.39], [-7.861, 7.862, -0.048], [-7.861, 3.931, -0.048], [-3.93, 7.862, -0.048], [-3.93, 3.931, -0.048], [0.0, 0.0, -0.048], [0.0, 3.931, -0.048], [-7.861, 1.965, 1.39], [-7.861, 5.896, 1.39], [-3.93, 1.965, 1.39], [-3.93, 5.896, 1.39], [-11.791, 1.965, 1.39], [-11.791, 5.896, 1.39], [-9.826, 1.965, 2.83], [-9.826, 5.896, 2.83], [-5.896, 1.965, 2.83], [-5.896, 5.896, 2.83], [-1.965, 1.965, 2.83], [-1.965, 5.896, 2.83], [-9.826, 7.862, 4.172], [-9.826, 3.931, 4.172], [-5.896, 7.862, 4.172], [-5.896, 3.931, 4.172], [-1.965, 7.862, 4.172], [-1.965, 3.931, 4.172], [-7.861, 7.862, 5.513], [-7.861, 3.931, 5.513], [-3.93, 7.862, 5.513], [-3.93, 3.931, 5.513], [0.0, 0.0, 5.513], [0.0, 3.931, 5.513], [-7.862, 1.964, 6.947], [-7.862, 5.896, 6.947], [-3.949, 1.963, 6.95], [-3.95, 5.897, 6.95], [-11.775, 1.963, 6.949], [-11.774, 5.896, 6.95], [-1.966, 5.898, 8.354], [-1.966, 1.966, 8.354], [-9.808, 5.898, 8.408], [-5.916, 5.898, 8.408], [-9.808, 1.965, 8.406], [-5.916, 1.965, 8.406], [-1.966, 3.931, 9.68], [-1.966, 7.862, 9.685], [-9.804, 3.929, 9.754], [-5.922, 3.93, 9.754], [-5.931, 7.862, 9.764], [-9.796, 7.862, 9.764], [-0.018, 3.933, 11.039], [-0.012, 7.864, 11.041], [-3.922, 7.864, 11.038], [-3.915, 3.933, 11.037], [-7.863, 3.934, 11.162], [-7.863, 7.862, 11.197], [-3.906, 5.898, 12.462], [-0.027, 5.898, 12.464], [-3.907, 1.965, 12.462], [-0.027, 1.966, 12.465], [-7.863, 5.875, 12.666], [-7.863, 1.987, 12.663], [-1.968, 5.896, 13.943], [-1.969, 1.971, 13.943], [-5.799, 2.041, 14.003], [-9.929, 5.827, 14.007], [-9.928, 2.044, 14.008], [-5.797, 5.829, 14.004], [-10.555, 3.934, 15.537], [-5.164, 3.935, 15.525], [-10.399, 0.003, 15.474], [-5.326, 0.006, 15.466], [-1.95, 0.002, 15.522], [-1.96, 3.933, 15.532], [-7.865, 0.0, 16.093], [-3.515, 5.922, 16.922], [-3.516, 1.94, 16.921], [-0.416, 1.944, 16.938], [-0.418, 5.917, 16.94], [-9.274, 2.027, 17.122], [-6.446, 5.837, 17.113], [-9.277, 5.837, 17.13], [-6.445, 2.03, 17.114], [-1.973, -0.001, 18.5], [-1.974, 3.929, 18.49], [-4.858, 3.932, 18.57], [-10.865, 3.93, 18.581], [-4.855, -0.001, 18.596], [-10.867, -0.001, 18.606], [-7.852, 3.931, 18.663], [-7.85, -0.001, 18.75], [-6.33, 5.884, 20.162], [-6.33, 1.978, 20.158], [-9.37, 5.883, 20.156], [-9.37, 1.977, 20.148], [-0.544, 5.892, 20.102], [-0.544, 1.968, 20.099], [-3.415, 5.891, 20.106], [-3.415, 1.969, 20.106], [-7.835, 3.93, 21.668], [-7.834, -0.001, 21.673], [-10.864, 3.929, 21.64], [-10.858, -0.002, 21.635], [-1.996, 3.931, 21.668], [-1.997, -0.003, 21.669], [-4.866, 3.931, 21.694], [-4.87, -0.002, 21.688], [-9.351, 1.963, 23.12], [-9.351, 5.894, 23.123], [-0.566, 1.962, 23.182], [-0.566, 5.895, 23.188], [-3.435, 1.962, 23.271], [-3.435, 5.896, 23.278], [-6.319, 1.964, 23.197], [-6.319, 5.895, 23.202]]}, "structure_relaxed_in_r2scan": {"lattice_angstrom": [[0.0, 7.861, 0.0], [-11.791, 0.0, 0.0], [4.456, 3.936, 41.001]], "species": ["Au", "Au", "Au", "Au", "Au", "Au", "Au", "Au", "Au", "Au", "Au", "Au", "Au", "Au", "Au", "Au", "Au", "Au", "Au", "Au", "Au", "Au", "Au", "Au", "Au", "Ga", "Ga", "Ga", "Ga", "Ga", "Ga", "As", "As", "As", "As", "As", "As", "Ga", "Ga", "Ga", "Ga", "Ga", "Ga", "P", "P", "P", "P", "P", "P", "Ga", "Ga", "Ga", "Ga", "Ga", "Ga", "As", "As", "As", "As", "As", "As", "Ga", "Ga", "Ga", "Ga", "Ga", "Ga", "P", "P", "P", "P", "P", "P", "Ga", "Ga", "Ga", "Ga", "Ga", "Ga", "As", "As", "As", "As", "As", "As", "Ga", "Ga", "Ga", "Ga", "Ga", "Ga", "P", "P", "P", "P", "P", "P", "Ga", "Ga", "Ga", "Ga", "Ga", "Ga", "As", "As", "As", "As", "As", "As", "Ga", "Ga", "Ga", "Ga", "Ga", "Ga", "P", "P", "P", "P", "P", "P", "Ga", "Ga", "Ga", "Ga", "Ga", "Ga", "As", "As", "As", "As", "As", "As", "Ga", "Ga", "Ga", "Ga", "Ga", "Ga", "Au", "Au", "Au", "Au", "Au", "Au", "Ga", "Au", "Au", "Au", "Au", "Au", "Au", "Au", "Au", "Au", "Au", "Au", "Au", "Au", "Au", "Au", "Au", "Au", "Au", "Au", "Au", "Au", "Au", "Au", "Au", "Au", "Au", "Au", "Au", "Au", "Au", "Au", "Au", "Au", "Au", "Au", "Au", "Au", "Au", "Au", "Au"], "cartesian_positions_angstrom": [[-0.444, -0.016, -16.412], [-0.442, 3.936, -16.416], [-3.533, -0.016, -16.405], [-3.522, 3.934, -16.411], [-9.288, 3.939, -16.164], [-6.458, 3.94, -16.162], [-6.458, 7.841, -16.168], [-9.292, 7.843, -16.171], [-1.978, 1.96, -15.073], [-1.974, 5.89, -15.004], [-4.971, 1.962, -14.818], [-10.777, 1.962, -14.827], [-4.96, 5.889, -14.76], [-10.786, 5.889, -14.775], [-7.876, 5.894, -14.515], [-7.874, 1.956, -14.53], [-3.369, 3.958, -13.463], [-0.567, 3.966, -13.456], [-3.369, 7.821, -13.461], [-0.563, 7.813, -13.454], [-9.488, 0.013, -13.02], [-6.233, 0.012, -13.009], [-6.238, 3.907, -13.01], [-9.491, 3.904, -13.018], [-1.961, 1.957, -12.118], [-4.415, 7.87, -11.204], [-4.426, 3.919, -11.208], [-11.289, 7.866, -11.208], [-11.285, 3.912, -11.206], [-7.869, 3.924, -11.126], [-7.877, 7.863, -11.127], [-3.982, 5.893, -9.819], [-11.734, 5.889, -9.824], [-4.003, 1.965, -9.784], [-11.711, 1.958, -9.785], [-7.857, 1.962, -9.687], [-7.856, 5.894, -9.696], [-1.962, 5.892, -8.393], [-1.962, 1.963, -8.368], [-5.882, 5.895, -8.282], [-9.836, 5.894, -8.284], [-9.808, 1.962, -8.242], [-5.908, 1.963, -8.242], [-9.828, 7.85, -6.935], [-9.827, 3.937, -6.936], [-5.892, 7.852, -6.935], [-5.892, 3.937, -6.936], [-1.964, 7.853, -7.006], [-1.964, 3.933, -7.006], [-7.861, 7.862, -5.61], [-7.861, 3.931, -5.61], [-3.93, 7.862, -5.61], [-3.93, 3.931, -5.61], [0.0, 0.0, -5.61], [0.0, 3.931, -5.61], [-7.861, 1.965, -4.171], [-7.861, 5.896, -4.171], [-3.93, 1.965, -4.171], [-3.93, 5.896, -4.171], [-11.791, 1.965, -4.171], [-11.791, 5.896, -4.171], [-9.826, 1.965, -2.731], [-9.826, 5.896, -2.731], [-5.896, 1.965, -2.731], [-5.896, 5.896, -2.731], [-1.965, 1.965, -2.731], [-1.965, 5.896, -2.731], [-9.826, 7.862, -1.39], [-9.826, 3.931, -1.39], [-5.896, 7.862, -1.39], [-5.896, 3.931, -1.39], [-1.965, 7.862, -1.39], [-1.965, 3.931, -1.39], [-7.861, 7.862, -0.048], [-7.861, 3.931, -0.048], [-3.93, 7.862, -0.048], [-3.93, 3.931, -0.048], [0.0, 0.0, -0.048], [0.0, 3.931, -0.048], [-7.861, 1.965, 1.39], [-7.861, 5.896, 1.39], [-3.93, 1.965, 1.39], [-3.93, 5.896, 1.39], [-11.791, 1.965, 1.39], [-11.791, 5.896, 1.39], [-9.826, 1.965, 2.83], [-9.826, 5.896, 2.83], [-5.896, 1.965, 2.83], [-5.896, 5.896, 2.83], [-1.965, 1.965, 2.83], [-1.965, 5.896, 2.83], [-9.826, 7.862, 4.172], [-9.826, 3.931, 4.172], [-5.896, 7.862, 4.172], [-5.896, 3.931, 4.172], [-1.965, 7.862, 4.172], [-1.965, 3.931, 4.172], [-7.861, 7.862, 5.513], [-7.861, 3.931, 5.513], [-3.93, 7.862, 5.513], [-3.93, 3.931, 5.513], [0.0, 0.0, 5.513], [0.0, 3.931, 5.513], [-7.863, 1.965, 6.952], [-7.863, 5.896, 6.952], [-3.95, 1.964, 6.953], [-3.95, 5.897, 6.954], [-11.777, 1.964, 6.955], [-11.777, 5.897, 6.956], [-1.97, 5.898, 8.367], [-1.97, 1.965, 8.366], [-9.812, 5.899, 8.414], [-5.915, 5.898, 8.415], [-9.812, 1.964, 8.414], [-5.915, 1.964, 8.413], [-1.973, 3.931, 9.695], [-1.971, 7.863, 9.699], [-9.812, 3.931, 9.758], [-5.919, 3.93, 9.758], [-5.926, 7.863, 9.768], [-9.8, 7.863, 9.77], [-0.023, 3.934, 11.048], [-0.014, 7.862, 11.048], [-3.926, 7.864, 11.053], [-3.922, 3.931, 11.056], [-7.865, 3.934, 11.15], [-7.861, 7.862, 11.19], [-3.907, 5.9, 12.484], [-0.036, 5.9, 12.476], [-3.909, 1.963, 12.489], [-0.036, 1.965, 12.473], [-7.866, 5.876, 12.65], [-7.868, 1.989, 12.648], [-1.968, 5.894, 13.979], [-1.964, 1.972, 13.978], [-5.822, 2.06, 14.006], [-9.924, 5.823, 13.994], [-9.926, 2.047, 13.993], [-5.816, 5.808, 14.004], [-10.475, 3.935, 15.533], [-5.202, 3.933, 15.534], [-10.36, 0.004, 15.442], [-5.353, 0.002, 15.446], [-1.987, 0.003, 15.535], [-1.964, 3.932, 15.549], [-7.864, 0.004, 16.041], [-3.512, 5.921, 16.932], [-3.506, 1.946, 16.949], [-0.412, 1.934, 16.926], [-0.412, 5.93, 16.927], [-9.277, 2.02, 17.142], [-6.452, 5.837, 17.118], [-9.279, 5.848, 17.145], [-6.448, 2.028, 17.115], [-1.971, -0.003, 18.511], [-1.967, 3.934, 18.492], [-4.846, 3.934, 18.576], [-10.873, 3.934, 18.582], [-4.864, 0.001, 18.598], [-10.858, -0.0, 18.606], [-7.853, 3.934, 18.688], [-7.849, -0.001, 18.742], [-6.313, 5.891, 20.153], [-6.315, 1.972, 20.145], [-9.374, 5.89, 20.156], [-9.374, 1.972, 20.139], [-0.556, 5.888, 20.098], [-0.553, 1.974, 20.086], [-3.401, 5.891, 20.103], [-3.399, 1.972, 20.112], [-7.823, 3.932, 21.643], [-7.82, 0.001, 21.642], [-10.864, 3.93, 21.613], [-10.867, 0.001, 21.61], [-1.995, 3.934, 21.671], [-1.987, -0.002, 21.658], [-4.858, 3.933, 21.664], [-4.844, -0.002, 21.672], [-9.336, 1.967, 23.075], [-9.337, 5.895, 23.084], [-0.544, 1.963, 23.157], [-0.548, 5.898, 23.164], [-3.426, 1.965, 23.248], [-3.426, 5.897, 23.269], [-6.304, 1.964, 23.16], [-6.303, 5.898, 23.165]]}}, {"contact_face": "(111)", "contact_strains_percent": [6.0, -1.0], "area_angstrom2": 92.7, "formula": "As30Au71Ga60P24", "electron_barrier_eV": 1.17, "hole_barrier_eV": 0.64, "interface_energy_J_per_m2": 0.6, "rough_electron_barriers_at_the_semiconductors_upper_and_lower_faces_from_the_field_in_its_middle_eV": [1.26, 1.08], "k_mesh": [4, 4, 1], "largest_force_eV_per_angstrom": 0.055, "relaxation_settled": true, "thickest_mixed_layer_angstrom": 0.0, "contact_atoms": 71, "contact_atoms_over_3.6_angstrom_from_the_semiconductors": 48, "structure_from_the_learned_potential": {"lattice_angstrom": [[7.861, 3.931, 0.0], [-7.861, 7.861, 0.0], [5.909, -0.811, 41.019]], "species": ["Au", "Au", "Au", "Au", "Au", "Au", "Au", "Au", "Au", "Au", "Au", "Au", "Au", "Au", "Au", "Au", "Au", "Au", "Au", "Au", "Au", "Au", "Au", "Ga", "Ga", "Ga", "Ga", "Ga", "Ga", "As", "As", "As", "As", "As", "As", "Ga", "Ga", "Ga", "Ga", "Ga", "Ga", "P", "P", "P", "P", "P", "P", "Ga", "Ga", "Ga", "Ga", "Ga", "Ga", "As", "As", "As", "As", "As", "As", "Ga", "Ga", "Ga", "Ga", "Ga", "Ga", "P", "P", "P", "P", "P", "P", "Ga", "Ga", "Ga", "Ga", "Ga", "Ga", "As", "As", "As", "As", "As", "As", "Ga", "Ga", "Ga", "Ga", "Ga", "Ga", "P", "P", "P", "P", "P", "P", "Ga", "Ga", "Ga", "Ga", "Ga", "Ga", "As", "As", "As", "As", "As", "As", "Ga", "Ga", "Ga", "Ga", "Ga", "Ga", "P", "P", "P", "P", "P", "P", "Ga", "Ga", "Ga", "Ga", "Ga", "Ga", "As", "As", "As", "As", "As", "As", "Ga", "Ga", "Ga", "Ga", "Ga", "Ga", "Au", "Au", "Au", "Au", "Au", "Au", "Au", "Au", "Au", "Au", "Au", "Au", "Au", "Au", "Au", "Au", "Au", "Au", "Au", "Au", "Au", "Au", "Au", "Au", "Au", "Au", "Au", "Au", "Au", "Au", "Au", "Au", "Au", "Au", "Au", "Au", "Au", "Au", "Au", "Au", "Au", "Au", "Au", "Au", "Au", "Au", "Au", "Au"], "cartesian_positions_angstrom": [[2.319, 4.638, -15.687], [2.351, 7.53, -15.712], [2.289, 1.663, -15.66], [-5.522, 6.522, -15.687], [-2.872, 7.786, -15.603], [7.495, 4.225, -15.555], [-2.846, 4.878, -15.573], [-0.341, 3.272, -15.556], [4.964, 2.849, -15.538], [-0.314, 6.219, -15.554], [-0.353, 9.138, -15.508], [5.006, 5.83, -15.474], [-4.674, 8.091, -13.372], [-4.625, 5.146, -13.347], [3.163, 3.144, -13.347], [0.757, 4.697, -13.305], [0.813, 7.642, -13.313], [0.749, 10.609, -13.3], [0.663, 1.728, -13.243], [3.234, 6.126, -13.266], [5.881, 4.194, -13.108], [-1.946, 3.597, -13.115], [-1.917, 7.915, -12.982], [7.594, 3.948, -11.267], [-3.681, 3.901, -11.303], [4.225, 3.942, -11.217], [-0.329, 3.903, -11.192], [-3.626, 7.867, -11.135], [-0.29, 7.851, -11.088], [3.941, 5.905, -9.787], [-3.892, 5.86, -9.792], [-0.013, 1.948, -9.765], [-0.023, 9.858, -9.762], [3.974, 1.984, -9.753], [-0.04, 5.861, -9.736], [-5.883, 5.899, -8.345], [1.976, 1.968, -8.33], [1.966, 5.887, -8.328], [-1.972, 1.965, -8.29], [-1.958, 9.837, -8.259], [-1.979, 5.884, -8.26], [1.965, 7.861, -6.986], [-5.89, 7.861, -6.982], [5.894, 3.939, -6.941], [-1.968, 3.92, -6.94], [-1.966, 7.859, -6.942], [1.967, 3.926, -6.972], [-3.93, 3.931, -5.61], [-3.93, 7.862, -5.61], [0.0, 0.0, -5.61], [0.0, 3.931, -5.61], [0.0, 7.862, -5.61], [3.93, 3.931, -5.61], [-3.93, 5.896, -4.171], [-3.93, 9.827, -4.171], [0.0, 1.965, -4.171], [0.0, 5.896, -4.171], [0.0, 9.827, -4.171], [3.93, 5.896, -4.171], [1.965, 9.827, -2.731], [1.965, 1.965, -2.731], [5.896, 5.896, -2.731], [-1.965, 5.896, -2.731], [-1.965, 9.827, -2.731], [1.965, 5.896, -2.731], [1.965, 7.862, -1.39], [-5.896, 7.862, -1.39], [5.896, 3.931, -1.39], [-1.965, 3.931, -1.39], [-1.965, 7.862, -1.39], [1.965, 3.931, -1.39], [-3.93, 3.931, -0.048], [-3.93, 7.862, -0.048], [0.0, 0.0, -0.048], [0.0, 3.931, -0.048], [0.0, 7.862, -0.048], [3.93, 3.931, -0.048], [-3.93, 5.896, 1.39], [-3.93, 9.827, 1.39], [0.0, 1.965, 1.39], [0.0, 5.896, 1.39], [0.0, 9.827, 1.39], [3.93, 5.896, 1.39], [1.965, 9.827, 2.83], [1.965, 1.965, 2.83], [5.896, 5.896, 2.83], [-1.965, 5.896, 2.83], [-1.965, 9.827, 2.83], [1.965, 5.896, 2.83], [1.965, 7.862, 4.172], [-5.896, 7.862, 4.172], [5.896, 3.931, 4.172], [-1.965, 3.931, 4.172], [-1.965, 7.862, 4.172], [1.965, 3.931, 4.172], [-3.93, 3.931, 5.513], [-3.93, 7.862, 5.513], [0.0, 0.0, 5.513], [0.0, 3.931, 5.513], [0.0, 7.862, 5.513], [3.93, 3.931, 5.513], [-3.928, 5.894, 6.952], [-3.931, 9.827, 6.952], [-0.004, 1.965, 6.953], [-0.004, 5.896, 6.952], [-0.004, 9.826, 6.953], [3.931, 5.896, 6.954], [1.963, 1.967, 8.385], [1.965, 9.822, 8.384], [1.964, 5.9, 8.386], [-1.969, 9.829, 8.395], [-1.966, 5.894, 8.396], [-1.966, 1.965, 8.398], [-5.892, 7.858, 9.723], [1.957, 3.934, 9.731], [5.889, 3.931, 9.749], [1.965, 7.86, 9.737], [-1.97, 7.861, 9.742], [-1.963, 3.93, 9.751], [-7.848, 7.861, 11.073], [3.91, 3.934, 11.086], [-3.94, 7.861, 11.086], [-3.934, 3.935, 11.091], [-0.001, 7.862, 11.085], [0.008, 3.937, 11.101], [0.023, 9.83, 12.529], [3.902, 1.966, 12.535], [3.904, 5.897, 12.545], [0.018, 1.952, 12.538], [-3.96, 5.897, 12.549], [0.014, 5.908, 12.558], [-1.966, 9.858, 13.968], [5.885, 5.858, 13.992], [-1.99, 5.91, 14.026], [1.954, 9.813, 14.09], [1.962, 1.932, 14.1], [1.976, 5.947, 14.113], [-1.881, 3.852, 15.684], [-2.036, 7.974, 15.697], [5.838, 3.909, 15.696], [1.808, 3.968, 15.789], [-5.799, 7.775, 15.835], [1.991, 7.917, 15.854], [-0.078, 6.02, 15.906], [-0.002, 1.818, 15.963], [-0.033, 9.863, 16.071], [3.832, 2.062, 16.047], [3.911, 5.874, 16.119], [-3.761, 5.833, 16.102], [-2.188, 10.131, 18.252], [5.717, 5.301, 18.286], [-7.499, 7.617, 18.341], [0.249, 8.343, 18.398], [3.123, 3.95, 18.353], [-2.398, 7.158, 18.401], [-2.427, 4.27, 18.427], [-5.123, 5.88, 18.457], [2.824, 6.877, 18.476], [-4.877, 8.817, 18.451], [0.5, 2.694, 18.484], [0.262, 5.469, 18.541], [3.897, 2.451, 20.721], [6.475, 3.778, 20.668], [3.904, 5.394, 20.712], [1.148, 7.028, 20.812], [-1.467, 8.683, 20.715], [1.256, 1.106, 20.766], [-1.393, 2.812, 20.704], [-4.094, 4.402, 20.799], [1.135, 9.972, 20.758], [1.308, 4.07, 20.792], [-1.501, 5.741, 20.793], [-4.071, 7.334, 20.799], [4.754, 3.926, 23.07], [-0.519, 1.334, 23.009], [4.753, 6.859, 23.08], [2.063, 8.488, 23.104], [-0.571, 10.174, 23.058], [2.168, 2.565, 23.088], [-0.526, 4.27, 23.043], [-3.175, 5.857, 23.136], [-5.759, 7.501, 23.117], [2.146, 5.533, 23.068], [-0.59, 7.219, 23.098], [-3.159, 8.832, 23.109]]}, "structure_relaxed_in_r2scan": {"lattice_angstrom": [[7.861, 3.931, 0.0], [-7.861, 7.861, 0.0], [5.949, -0.83, 40.861]], "species": ["Au", "Au", "Au", "Au", "Au", "Au", "Au", "Au", "Au", "Au", "Au", "Au", "Au", "Au", "Au", "Au", "Au", "Au", "Au", "Au", "Au", "Au", "Au", "Ga", "Ga", "Ga", "Ga", "Ga", "Ga", "As", "As", "As", "As", "As", "As", "Ga", "Ga", "Ga", "Ga", "Ga", "Ga", "P", "P", "P", "P", "P", "P", "Ga", "Ga", "Ga", "Ga", "Ga", "Ga", "As", "As", "As", "As", "As", "As", "Ga", "Ga", "Ga", "Ga", "Ga", "Ga", "P", "P", "P", "P", "P", "P", "Ga", "Ga", "Ga", "Ga", "Ga", "Ga", "As", "As", "As", "As", "As", "As", "Ga", "Ga", "Ga", "Ga", "Ga", "Ga", "P", "P", "P", "P", "P", "P", "Ga", "Ga", "Ga", "Ga", "Ga", "Ga", "As", "As", "As", "As", "As", "As", "Ga", "Ga", "Ga", "Ga", "Ga", "Ga", "P", "P", "P", "P", "P", "P", "Ga", "Ga", "Ga", "Ga", "Ga", "Ga", "As", "As", "As", "As", "As", "As", "Ga", "Ga", "Ga", "Ga", "Ga", "Ga", "Au", "Au", "Au", "Au", "Au", "Au", "Au", "Au", "Au", "Au", "Au", "Au", "Au", "Au", "Au", "Au", "Au", "Au", "Au", "Au", "Au", "Au", "Au", "Au", "Au", "Au", "Au", "Au", "Au", "Au", "Au", "Au", "Au", "Au", "Au", "Au", "Au", "Au", "Au", "Au", "Au", "Au", "Au", "Au", "Au", "Au", "Au", "Au"], "cartesian_positions_angstrom": [[2.311, 4.657, -15.658], [2.369, 7.538, -15.69], [2.278, 1.693, -15.626], [-5.515, 6.534, -15.664], [-2.876, 7.8, -15.573], [7.475, 4.23, -15.525], [-2.843, 4.897, -15.519], [-0.355, 3.272, -15.542], [4.945, 2.842, -15.479], [-0.315, 6.229, -15.545], [-0.362, 9.167, -15.478], [5.002, 5.834, -15.417], [-4.684, 8.113, -13.368], [-4.636, 5.158, -13.325], [3.136, 3.149, -13.308], [0.732, 4.731, -13.309], [0.807, 7.644, -13.336], [0.751, 10.615, -13.292], [0.633, 1.754, -13.251], [3.22, 6.121, -13.232], [5.872, 4.254, -13.086], [-1.929, 3.558, -13.092], [-1.926, 7.923, -12.952], [7.572, 3.927, -11.263], [-3.653, 3.892, -11.298], [4.249, 3.942, -11.199], [-0.332, 3.893, -11.184], [-3.627, 7.858, -11.134], [-0.277, 7.841, -11.099], [3.934, 5.906, -9.772], [-3.908, 5.849, -9.782], [0.006, 1.931, -9.768], [-0.012, 9.848, -9.751], [3.963, 1.981, -9.737], [-0.025, 5.852, -9.723], [-5.883, 5.894, -8.329], [1.977, 1.964, -8.315], [1.968, 5.883, -8.311], [-1.964, 1.958, -8.299], [-1.957, 9.828, -8.262], [-1.98, 5.878, -8.266], [1.964, 7.86, -6.973], [-5.889, 7.857, -6.971], [5.896, 3.935, -6.944], [-1.966, 3.915, -6.944], [-1.966, 7.854, -6.942], [1.967, 3.924, -6.961], [-3.93, 3.931, -5.61], [-3.93, 7.862, -5.61], [0.0, 0.0, -5.61], [0.0, 3.931, -5.61], [0.0, 7.862, -5.61], [3.93, 3.931, -5.61], [-3.93, 5.896, -4.171], [-3.93, 9.827, -4.171], [0.0, 1.965, -4.171], [0.0, 5.896, -4.171], [0.0, 9.827, -4.171], [3.93, 5.896, -4.171], [1.965, 9.827, -2.731], [1.965, 1.965, -2.731], [5.896, 5.896, -2.731], [-1.965, 5.896, -2.731], [-1.965, 9.827, -2.731], [1.965, 5.896, -2.731], [1.965, 7.862, -1.39], [-5.896, 7.862, -1.39], [5.896, 3.931, -1.39], [-1.965, 3.931, -1.39], [-1.965, 7.862, -1.39], [1.965, 3.931, -1.39], [-3.93, 3.931, -0.048], [-3.93, 7.862, -0.048], [0.0, 0.0, -0.048], [0.0, 3.931, -0.048], [0.0, 7.862, -0.048], [3.93, 3.931, -0.048], [-3.93, 5.896, 1.39], [-3.93, 9.827, 1.39], [0.0, 1.965, 1.39], [0.0, 5.896, 1.39], [0.0, 9.827, 1.39], [3.93, 5.896, 1.39], [1.965, 9.827, 2.83], [1.965, 1.965, 2.83], [5.896, 5.896, 2.83], [-1.965, 5.896, 2.83], [-1.965, 9.827, 2.83], [1.965, 5.896, 2.83], [1.965, 7.862, 4.172], [-5.896, 7.862, 4.172], [5.896, 3.931, 4.172], [-1.965, 3.931, 4.172], [-1.965, 7.862, 4.172], [1.965, 3.931, 4.172], [-3.93, 3.931, 5.513], [-3.93, 7.862, 5.513], [0.0, 0.0, 5.513], [0.0, 3.931, 5.513], [0.0, 7.862, 5.513], [3.93, 3.931, 5.513], [-3.929, 5.896, 6.954], [-3.933, 9.829, 6.953], [-0.006, 1.967, 6.955], [-0.006, 5.897, 6.955], [-0.006, 9.827, 6.956], [3.93, 5.898, 6.955], [1.961, 1.971, 8.397], [1.964, 9.824, 8.395], [1.961, 5.902, 8.398], [-1.972, 9.831, 8.407], [-1.969, 5.896, 8.41], [-1.97, 1.968, 8.409], [-5.897, 7.862, 9.729], [1.952, 3.938, 9.739], [5.884, 3.935, 9.755], [1.963, 7.864, 9.744], [-1.975, 7.864, 9.751], [-1.968, 3.932, 9.761], [-7.854, 7.867, 11.081], [3.905, 3.94, 11.097], [-3.948, 7.866, 11.096], [-3.939, 3.937, 11.106], [-0.004, 7.868, 11.093], [0.002, 3.942, 11.113], [0.015, 9.839, 12.538], [3.888, 1.974, 12.548], [3.895, 5.901, 12.568], [0.019, 1.959, 12.549], [-3.963, 5.905, 12.565], [0.003, 5.917, 12.568], [-1.974, 9.857, 13.977], [5.887, 5.855, 14.004], [-1.995, 5.922, 14.041], [1.946, 9.814, 14.1], [1.953, 1.938, 14.122], [1.959, 5.95, 14.126], [-1.873, 3.868, 15.647], [-2.062, 7.98, 15.683], [5.833, 3.906, 15.688], [1.784, 3.981, 15.773], [-5.793, 7.783, 15.812], [1.997, 7.915, 15.84], [-0.094, 6.049, 15.955], [-0.016, 1.815, 16.004], [-0.029, 9.858, 16.077], [3.827, 2.079, 16.066], [3.922, 5.89, 16.132], [-3.766, 5.825, 16.139], [-2.163, 10.115, 18.234], [5.752, 5.308, 18.263], [-7.499, 7.638, 18.318], [0.226, 8.286, 18.374], [3.173, 3.967, 18.32], [-2.413, 7.148, 18.386], [-2.449, 4.262, 18.396], [-5.172, 5.858, 18.464], [2.816, 6.884, 18.494], [-4.853, 8.778, 18.452], [0.581, 2.691, 18.502], [0.265, 5.425, 18.569], [3.912, 2.453, 20.668], [6.474, 3.778, 20.614], [3.941, 5.409, 20.671], [1.135, 7.008, 20.786], [-1.478, 8.679, 20.67], [1.275, 1.092, 20.74], [-1.364, 2.826, 20.63], [-4.092, 4.389, 20.773], [1.1, 9.967, 20.724], [1.365, 4.058, 20.782], [-1.513, 5.745, 20.75], [-4.079, 7.298, 20.755], [4.779, 3.924, 22.982], [-0.509, 1.336, 22.921], [4.797, 6.862, 22.998], [2.067, 8.483, 23.026], [-0.573, 10.176, 22.984], [2.228, 2.539, 23.026], [-0.507, 4.269, 22.959], [-3.165, 5.844, 23.062], [-5.73, 7.482, 23.053], [2.193, 5.527, 22.999], [-0.589, 7.224, 23.033], [-3.149, 8.813, 23.013]]}}, {"contact_face": "(100)", "contact_strains_percent": [-4.7, -4.7], "area_angstrom2": 61.8, "formula": "As20Au48Ga40P16", "electron_barrier_eV": 1.24, "hole_barrier_eV": 0.57, "interface_energy_J_per_m2": 0.33, "k_mesh": [4, 4, 1], "largest_force_eV_per_angstrom": 0.022, "relaxation_settled": true, "thickest_mixed_layer_angstrom": 0.0, "contact_atoms": 48, "contact_atoms_over_3.6_angstrom_from_the_semiconductors": 32, "structure_from_the_learned_potential": {"lattice_angstrom": [[7.861, 0.0, 0.0], [0.0, 7.861, 0.0], [2.016, 0.007, 40.387]], "species": ["Au", "Au", "Au", "Au", "Au", "Au", "Au", "Au", "Au", "Au", "Au", "Au", "Au", "Au", "Au", "Au", "Ga", "Ga", "Ga", "Ga", "As", "As", "As", "As", "Ga", "Ga", "Ga", "Ga", "P", "P", "P", "P", "Ga", "Ga", "Ga", "Ga", "As", "As", "As", "As", "Ga", "Ga", "Ga", "Ga", "P", "P", "P", "P", "Ga", "Ga", "Ga", "Ga", "As", "As", "As", "As", "Ga", "Ga", "Ga", "Ga", "P", "P", "P", "P", "Ga", "Ga", "Ga", "Ga", "As", "As", "As", "As", "Ga", "Ga", "Ga", "Ga", "P", "P", "P", "P", "Ga", "Ga", "Ga", "Ga", "As", "As", "As", "As", "Ga", "Ga", "Ga", "Ga", "Au", "Au", "Au", "Au", "Au", "Au", "Au", "Au", "Au", "Au", "Au", "Au", "Au", "Au", "Au", "Au", "Au", "Au", "Au", "Au", "Au", "Au", "Au", "Au", "Au", "Au", "Au", "Au", "Au", "Au", "Au", "Au"], "cartesian_positions_angstrom": [[1.959, 1.952, -15.465], [5.89, 1.954, -15.465], [5.89, 5.882, -15.465], [1.959, 5.884, -15.465], [3.925, 7.848, -15.433], [-0.007, -0.013, -15.433], [-0.005, 3.918, -15.433], [3.923, 3.918, -15.433], [-0.003, 1.951, -13.297], [3.927, 1.951, -13.297], [-0.003, 5.881, -13.297], [3.927, 5.882, -13.297], [5.892, 3.915, -12.964], [1.962, 3.916, -12.964], [5.892, 7.846, -12.964], [1.962, 7.846, -12.964], [-0.001, 3.924, -11.262], [3.93, 7.855, -11.262], [3.93, 3.924, -11.262], [-0.001, 7.855, -11.262], [0.002, 5.89, -9.759], [3.932, 5.89, -9.759], [3.932, 1.959, -9.759], [0.001, 1.959, -9.758], [5.898, 1.965, -8.305], [1.967, 5.895, -8.305], [1.967, 1.964, -8.306], [5.897, 5.896, -8.305], [5.896, -0.001, -6.959], [5.896, 3.929, -6.959], [1.965, 7.86, -6.959], [1.966, 3.929, -6.959], [0.0, 0.0, -5.61], [7.861, 3.931, -5.61], [3.93, 7.862, -5.61], [3.93, 3.931, -5.61], [0.0, 1.965, -4.171], [0.0, 5.896, -4.171], [3.93, 1.965, -4.171], [3.93, 5.896, -4.171], [5.896, 1.965, -2.731], [5.896, 5.896, -2.731], [1.965, 1.965, -2.731], [1.965, 5.896, -2.731], [5.896, 0.0, -1.39], [5.896, 3.931, -1.39], [1.965, 7.862, -1.39], [1.965, 3.931, -1.39], [0.0, 0.0, -0.048], [7.861, 3.931, -0.048], [3.93, 7.862, -0.048], [3.93, 3.931, -0.048], [0.0, 1.965, 1.39], [0.0, 5.896, 1.39], [3.93, 1.965, 1.39], [3.93, 5.896, 1.39], [5.896, 1.965, 2.83], [5.896, 5.896, 2.83], [1.965, 1.965, 2.83], [1.965, 5.896, 2.83], [5.896, 0.0, 4.172], [5.896, 3.931, 4.172], [1.965, 7.862, 4.172], [1.965, 3.931, 4.172], [0.0, 0.0, 5.513], [7.861, 3.931, 5.513], [3.93, 7.862, 5.513], [3.93, 3.931, 5.513], [-0.001, 1.965, 6.953], [-0.002, 5.895, 6.953], [3.931, 1.964, 6.952], [3.931, 5.895, 6.952], [5.895, 1.965, 8.393], [5.894, 5.896, 8.392], [1.966, 5.896, 8.39], [1.966, 1.965, 8.391], [1.964, 7.86, 9.736], [1.964, 3.93, 9.737], [5.896, 3.93, 9.74], [5.896, 7.86, 9.741], [3.929, 3.932, 11.087], [3.929, 0.001, 11.087], [0.0, 3.931, 11.089], [0.001, 7.862, 11.089], [0.0, 1.964, 12.543], [3.932, 5.896, 12.542], [-0.0, 5.895, 12.542], [3.931, 1.965, 12.542], [5.896, 5.899, 14.044], [1.966, 5.899, 14.044], [5.896, 1.968, 14.044], [1.966, 1.968, 14.044], [5.916, 7.864, 15.738], [5.914, 3.933, 15.738], [1.986, 3.933, 15.738], [1.984, 7.864, 15.738], [0.019, 5.897, 16.081], [3.95, 5.899, 16.081], [0.019, 1.969, 16.081], [3.95, 1.966, 16.082], [1.993, 5.895, 18.213], [5.924, 5.894, 18.213], [1.993, 1.963, 18.213], [5.924, 1.964, 18.213], [0.028, 7.86, 18.25], [3.958, 3.929, 18.25], [0.028, 3.929, 18.251], [3.959, 7.86, 18.251], [2.0, 7.858, 20.477], [0.035, 5.892, 20.457], [2.0, 3.927, 20.478], [0.035, 1.962, 20.457], [5.93, 7.858, 20.477], [3.965, 5.893, 20.457], [5.93, 3.927, 20.478], [3.966, 1.962, 20.457], [0.04, 7.856, 22.689], [5.936, 5.891, 22.715], [0.04, 3.926, 22.689], [5.936, 1.96, 22.715], [3.971, 7.856, 22.689], [2.006, 5.891, 22.715], [3.97, 3.926, 22.689], [2.006, 1.96, 22.715]]}, "structure_relaxed_in_r2scan": {"lattice_angstrom": [[7.861, 0.0, 0.0], [0.0, 7.861, 0.0], [2.014, 0.006, 40.494]], "species": ["Au", "Au", "Au", "Au", "Au", "Au", "Au", "Au", "Au", "Au", "Au", "Au", "Au", "Au", "Au", "Au", "Ga", "Ga", "Ga", "Ga", "As", "As", "As", "As", "Ga", "Ga", "Ga", "Ga", "P", "P", "P", "P", "Ga", "Ga", "Ga", "Ga", "As", "As", "As", "As", "Ga", "Ga", "Ga", "Ga", "P", "P", "P", "P", "Ga", "Ga", "Ga", "Ga", "As", "As", "As", "As", "Ga", "Ga", "Ga", "Ga", "P", "P", "P", "P", "Ga", "Ga", "Ga", "Ga", "As", "As", "As", "As", "Ga", "Ga", "Ga", "Ga", "P", "P", "P", "P", "Ga", "Ga", "Ga", "Ga", "As", "As", "As", "As", "Ga", "Ga", "Ga", "Ga", "Au", "Au", "Au", "Au", "Au", "Au", "Au", "Au", "Au", "Au", "Au", "Au", "Au", "Au", "Au", "Au", "Au", "Au", "Au", "Au", "Au", "Au", "Au", "Au", "Au", "Au", "Au", "Au", "Au", "Au", "Au", "Au"], "cartesian_positions_angstrom": [[1.96, 1.953, -15.482], [5.89, 1.954, -15.482], [5.89, 5.884, -15.482], [1.96, 5.885, -15.482], [3.926, 7.849, -15.428], [-0.006, -0.012, -15.428], [-0.005, 3.919, -15.428], [3.924, 3.919, -15.427], [-0.002, 1.953, -13.252], [3.928, 1.953, -13.252], [-0.002, 5.884, -13.252], [3.928, 5.884, -13.252], [5.894, 3.918, -12.929], [1.964, 3.919, -12.929], [5.894, 7.849, -12.929], [1.964, 7.849, -12.929], [-0.001, 3.924, -11.26], [3.929, 7.855, -11.26], [3.929, 3.924, -11.26], [-0.001, 7.855, -11.26], [-0.0, 5.89, -9.76], [3.93, 5.891, -9.76], [3.93, 1.96, -9.76], [-0.0, 1.96, -9.76], [5.896, 1.963, -8.305], [1.965, 5.894, -8.305], [1.965, 1.963, -8.305], [5.896, 5.894, -8.305], [5.896, -0.002, -6.956], [5.896, 3.928, -6.956], [1.965, 7.859, -6.956], [1.965, 3.928, -6.956], [0.0, 0.0, -5.61], [7.861, 3.931, -5.61], [3.93, 7.862, -5.61], [3.93, 3.931, -5.61], [0.0, 1.965, -4.171], [0.0, 5.896, -4.171], [3.93, 1.965, -4.171], [3.93, 5.896, -4.171], [5.896, 1.965, -2.731], [5.896, 5.896, -2.731], [1.965, 1.965, -2.731], [1.965, 5.896, -2.731], [5.896, 0.0, -1.39], [5.896, 3.931, -1.39], [1.965, 7.862, -1.39], [1.965, 3.931, -1.39], [0.0, 0.0, -0.048], [7.861, 3.931, -0.048], [3.93, 7.862, -0.048], [3.93, 3.931, -0.048], [0.0, 1.965, 1.39], [0.0, 5.896, 1.39], [3.93, 1.965, 1.39], [3.93, 5.896, 1.39], [5.896, 1.965, 2.83], [5.896, 5.896, 2.83], [1.965, 1.965, 2.83], [1.965, 5.896, 2.83], [5.896, 0.0, 4.172], [5.896, 3.931, 4.172], [1.965, 7.862, 4.172], [1.965, 3.931, 4.172], [0.0, 0.0, 5.513], [7.861, 3.931, 5.513], [3.93, 7.862, 5.513], [3.93, 3.931, 5.513], [-0.0, 1.965, 6.955], [-0.0, 5.896, 6.955], [3.932, 1.965, 6.954], [3.932, 5.896, 6.954], [5.896, 1.966, 8.397], [5.896, 5.896, 8.397], [1.966, 5.896, 8.395], [1.966, 1.966, 8.396], [1.966, 7.861, 9.739], [1.966, 3.931, 9.739], [5.898, 3.931, 9.741], [5.898, 7.862, 9.741], [3.931, 3.931, 11.085], [3.931, 0.0, 11.084], [0.002, 3.931, 11.086], [0.002, 7.862, 11.086], [0.004, 1.966, 12.537], [3.935, 5.896, 12.536], [0.004, 5.896, 12.537], [3.935, 1.966, 12.536], [5.901, 5.897, 14.032], [1.971, 5.897, 14.032], [5.901, 1.966, 14.032], [1.97, 1.966, 14.032], [5.911, 7.862, 15.694], [5.91, 3.932, 15.694], [1.981, 3.932, 15.694], [1.979, 7.862, 15.694], [0.015, 5.896, 16.023], [3.946, 5.898, 16.023], [0.015, 1.967, 16.023], [3.946, 1.966, 16.023], [1.99, 5.894, 18.18], [5.92, 5.894, 18.18], [1.99, 1.963, 18.18], [5.92, 1.964, 18.18], [0.025, 7.86, 18.249], [3.955, 3.929, 18.249], [0.025, 3.929, 18.25], [3.956, 7.86, 18.25], [1.998, 7.857, 20.494], [0.034, 5.892, 20.487], [1.998, 3.927, 20.494], [0.034, 1.961, 20.487], [5.929, 7.857, 20.494], [3.964, 5.892, 20.487], [5.928, 3.927, 20.494], [3.964, 1.961, 20.487], [0.04, 7.856, 22.744], [5.936, 5.891, 22.769], [0.04, 3.926, 22.744], [5.936, 1.96, 22.769], [3.97, 7.856, 22.744], [2.005, 5.891, 22.769], [3.97, 3.926, 22.744], [2.005, 1.96, 22.769]]}}, {"contact_face": "(100)", "contact_strains_percent": [0.5, 0.5], "area_angstrom2": 77.2, "formula": "As25Au63Ga50P20", "electron_barrier_eV": 1.18, "hole_barrier_eV": 0.63, "interface_energy_J_per_m2": 0.71, "k_mesh": [4, 4, 1], "largest_force_eV_per_angstrom": 0.034, "relaxation_settled": true, "thickest_mixed_layer_angstrom": 0.0, "contact_atoms": 63, "contact_atoms_over_3.6_angstrom_from_the_semiconductors": 45, "structure_from_the_learned_potential": {"lattice_angstrom": [[-7.861, 3.931, 0.0], [-3.93, -7.861, 0.0], [1.345, 2.652, 41.746]], "species": ["Au", "Au", "Au", "Au", "Au", "Au", "Au", "Au", "Au", "Au", "Au", "Au", "Au", "Au", "Au", "Au", "Au", "Au", "Ga", "Ga", "Ga", "Ga", "Ga", "As", "As", "As", "As", "As", "Ga", "Ga", "Ga", "Ga", "Ga", "P", "P", "P", "P", "P", "Ga", "Ga", "Ga", "Ga", "Ga", "As", "As", "As", "As", "As", "Ga", "Ga", "Ga", "Ga", "Ga", "P", "P", "P", "P", "P", "Ga", "Ga", "Ga", "Ga", "Ga", "As", "As", "As", "As", "As", "Ga", "Ga", "Ga", "Ga", "Ga", "P", "P", "P", "P", "P", "Ga", "Ga", "Ga", "Ga", "Ga", "As", "As", "As", "As", "As", "Ga", "Ga", "Ga", "Ga", "Ga", "P", "P", "P", "P", "P", "Ga", "Ga", "Ga", "Ga", "Ga", "As", "As", "As", "As", "As", "Ga", "Ga", "Ga", "Ga", "Ga", "Au", "Au", "Au", "Au", "Au", "Au", "Au", "Au", "Au", "Au", "Au", "Au", "Au", "Au", "Au", "Au", "Au", "Au", "Au", "Au", "Au", "Au", "Au", "Au", "Au", "Au", "Au", "Au", "Au", "Au", "Au", "Au", "Au", "Au", "Au", "Au", "Au", "Au", "Au", "Au", "Au", "Au", "Au", "Au", "Au"], "cartesian_positions_angstrom": [[-9.167, 0.726, -15.388], [-6.575, -0.727, -15.388], [-5.227, -4.558, -15.351], [-2.65, 0.623, -15.349], [-10.44, -1.952, -15.335], [-5.297, 1.946, -15.332], [-7.88, -3.287, -15.292], [-7.86, 3.285, -15.292], [-3.941, -1.965, -15.281], [-7.238, -5.371, -13.352], [-4.562, -6.419, -13.348], [-3.032, -3.796, -13.296], [-8.472, -1.344, -13.282], [-4.85, -0.136, -13.292], [-7.271, 1.35, -13.279], [-9.832, -3.933, -13.03], [-1.982, -1.044, -12.899], [-5.898, -2.878, -12.901], [-7.862, 3.834, -11.352], [-7.87, -3.843, -11.354], [-7.856, -0.005, -11.222], [-4.213, -3.859, -11.154], [-3.673, -0.085, -11.149], [-3.985, -5.934, -9.84], [-7.805, -5.867, -9.84], [-7.863, 1.957, -9.751], [-7.856, -1.967, -9.752], [-3.929, -1.975, -9.645], [-9.873, -1.958, -8.356], [-5.847, 1.957, -8.354], [-5.895, -5.897, -8.32], [-1.946, -1.984, -8.25], [-5.913, -1.951, -8.25], [-9.825, -3.932, -6.995], [-1.963, -3.96, -6.952], [-5.897, -3.942, -6.951], [-5.898, 0.025, -6.953], [-1.964, 0.007, -6.952], [-7.861, -3.931, -5.61], [-7.861, 0.0, -5.61], [-3.93, -3.931, -5.61], [-3.93, 0.0, -5.61], [0.0, 0.0, -5.61], [-7.861, -1.965, -4.171], [-7.861, 1.965, -4.171], [-3.93, -1.965, -4.171], [-3.93, 1.965, -4.171], [-3.93, -5.896, -4.171], [-9.826, -1.965, -2.731], [-1.965, -1.965, -2.731], [-5.896, -1.965, -2.731], [-5.896, 1.965, -2.731], [-5.896, -5.896, -2.731], [-9.826, -3.931, -1.39], [-1.965, -3.931, -1.39], [-5.896, -3.931, -1.39], [-5.896, 0.0, -1.39], [-1.965, 0.0, -1.39], [-7.861, -3.931, -0.048], [-7.861, 0.0, -0.048], [-3.93, -3.931, -0.048], [-3.93, 0.0, -0.048], [0.0, 0.0, -0.048], [-7.861, -1.965, 1.39], [-7.861, 1.965, 1.39], [-3.93, -1.965, 1.39], [-3.93, 1.965, 1.39], [-3.93, -5.896, 1.39], [-9.826, -1.965, 2.83], [-1.965, -1.965, 2.83], [-5.896, -1.965, 2.83], [-5.896, 1.965, 2.83], [-5.896, -5.896, 2.83], [-9.826, -3.931, 4.172], [-1.965, -3.931, 4.172], [-5.896, -3.931, 4.172], [-5.896, 0.0, 4.172], [-1.965, 0.0, 4.172], [-7.861, -3.931, 5.513], [-7.861, 0.0, 5.513], [-3.93, -3.931, 5.513], [-3.93, 0.0, 5.513], [0.0, 0.0, 5.513], [-7.868, -1.969, 6.953], [-7.854, 1.968, 6.953], [-3.93, -1.966, 6.951], [-3.937, 1.964, 6.953], [-3.924, -5.896, 6.954], [-5.896, -5.894, 8.377], [-5.899, -1.959, 8.381], [-1.961, -1.969, 8.383], [-5.895, 1.982, 8.404], [-9.826, -1.977, 8.405], [-5.906, 0.005, 9.727], [-1.94, 0.003, 9.724], [-5.921, -3.93, 9.724], [-9.817, -0.003, 9.731], [-9.824, -3.929, 9.79], [-3.915, 0.019, 11.025], [-3.949, -3.944, 11.028], [-7.86, 0.004, 11.1], [-7.876, 3.888, 11.138], [-7.841, -3.879, 11.142], [-3.932, -1.963, 12.422], [-3.924, 1.959, 12.532], [-3.936, -5.889, 12.533], [-7.828, 1.914, 12.619], [-7.896, -1.905, 12.623], [-5.819, -1.681, 13.927], [-2.044, -2.217, 13.928], [-5.898, -5.914, 14.003], [-5.805, 1.985, 14.124], [-9.923, -1.952, 14.136], [-4.838, 0.014, 15.661], [-2.998, -3.899, 15.68], [-9.807, -3.917, 15.803], [-2.098, -1.015, 16.057], [-7.224, -5.269, 16.058], [-4.526, -6.467, 16.061], [-5.743, -2.846, 16.077], [-8.373, -1.324, 16.127], [-7.322, 1.353, 16.129], [-3.905, -1.942, 18.06], [-5.232, 1.994, 18.068], [-10.45, -1.958, 18.072], [-7.86, 3.34, 18.104], [-7.826, -3.307, 18.112], [-9.182, 0.699, 18.125], [-6.502, -0.658, 18.124], [-5.145, -4.576, 18.166], [-2.666, 0.696, 18.168], [-7.191, -5.214, 20.205], [-5.858, -2.603, 20.185], [-4.593, 0.023, 20.184], [-4.553, -6.527, 20.202], [-3.223, -3.903, 20.19], [-1.955, -1.28, 20.186], [-9.806, -3.91, 20.177], [-8.494, -1.304, 20.17], [-7.184, 1.349, 20.172], [-5.21, -4.552, 22.267], [-3.906, -1.943, 22.272], [-2.604, 0.681, 22.257], [-10.448, -1.933, 22.262], [-9.141, 0.685, 22.256], [-7.841, 3.309, 22.262], [-7.836, -3.252, 22.262], [-6.535, -0.638, 22.249], [-5.224, 1.986, 22.268], [-3.232, -3.902, 24.352], [-1.937, -1.266, 24.338], [-4.562, -6.492, 24.334], [-8.488, -1.282, 24.346], [-7.187, 1.331, 24.319], [-9.799, -3.895, 24.323], [-5.887, -2.593, 24.35], [-4.565, -0.001, 24.336], [-7.185, -5.227, 24.338]]}, "structure_relaxed_in_r2scan": {"lattice_angstrom": [[-7.861, 3.931, 0.0], [-3.93, -7.861, 0.0], [1.326, 2.653, 41.619]], "species": ["Au", "Au", "Au", "Au", "Au", "Au", "Au", "Au", "Au", "Au", "Au", "Au", "Au", "Au", "Au", "Au", "Au", "Au", "Ga", "Ga", "Ga", "Ga", "Ga", "As", "As", "As", "As", "As", "Ga", "Ga", "Ga", "Ga", "Ga", "P", "P", "P", "P", "P", "Ga", "Ga", "Ga", "Ga", "Ga", "As", "As", "As", "As", "As", "Ga", "Ga", "Ga", "Ga", "Ga", "P", "P", "P", "P", "P", "Ga", "Ga", "Ga", "Ga", "Ga", "As", "As", "As", "As", "As", "Ga", "Ga", "Ga", "Ga", "Ga", "P", "P", "P", "P", "P", "Ga", "Ga", "Ga", "Ga", "Ga", "As", "As", "As", "As", "As", "Ga", "Ga", "Ga", "Ga", "Ga", "P", "P", "P", "P", "P", "Ga", "Ga", "Ga", "Ga", "Ga", "As", "As", "As", "As", "As", "Ga", "Ga", "Ga", "Ga", "Ga", "Au", "Au", "Au", "Au", "Au", "Au", "Au", "Au", "Au", "Au", "Au", "Au", "Au", "Au", "Au", "Au", "Au", "Au", "Au", "Au", "Au", "Au", "Au", "Au", "Au", "Au", "Au", "Au", "Au", "Au", "Au", "Au", "Au", "Au", "Au", "Au", "Au", "Au", "Au", "Au", "Au", "Au", "Au", "Au", "Au"], "cartesian_positions_angstrom": [[-9.164, 0.734, -15.391], [-6.565, -0.738, -15.392], [-5.224, -4.549, -15.337], [-2.641, 0.604, -15.334], [-10.438, -1.961, -15.308], [-5.297, 1.954, -15.31], [-7.882, -3.29, -15.262], [-7.844, 3.286, -15.271], [-3.94, -1.965, -15.277], [-7.227, -5.385, -13.369], [-4.572, -6.422, -13.362], [-3.027, -3.778, -13.299], [-8.465, -1.329, -13.282], [-4.863, -0.161, -13.288], [-7.282, 1.328, -13.287], [-9.828, -3.933, -13.0], [-1.957, -1.046, -12.833], [-5.926, -2.894, -12.824], [-7.842, 3.852, -11.342], [-7.89, -3.863, -11.336], [-7.86, -0.007, -11.206], [-4.204, -3.845, -11.149], [-3.676, -0.084, -11.15], [-3.976, -5.922, -9.83], [-7.814, -5.874, -9.824], [-7.86, 1.969, -9.747], [-7.863, -1.977, -9.743], [-3.93, -1.966, -9.627], [-9.869, -1.958, -8.341], [-5.852, 1.958, -8.341], [-5.894, -5.896, -8.318], [-1.944, -1.983, -8.244], [-5.917, -1.952, -8.242], [-9.827, -3.931, -6.983], [-1.963, -3.955, -6.945], [-5.897, -3.942, -6.947], [-5.899, 0.023, -6.946], [-1.964, 0.009, -6.949], [-7.861, -3.931, -5.61], [-7.861, 0.0, -5.61], [-3.93, -3.931, -5.61], [-3.93, 0.0, -5.61], [0.0, 0.0, -5.61], [-7.861, -1.965, -4.171], [-7.861, 1.965, -4.171], [-3.93, -1.965, -4.171], [-3.93, 1.965, -4.171], [-3.93, -5.896, -4.171], [-9.826, -1.965, -2.731], [-1.965, -1.965, -2.731], [-5.896, -1.965, -2.731], [-5.896, 1.965, -2.731], [-5.896, -5.896, -2.731], [-9.826, -3.931, -1.39], [-1.965, -3.931, -1.39], [-5.896, -3.931, -1.39], [-5.896, 0.0, -1.39], [-1.965, 0.0, -1.39], [-7.861, -3.931, -0.048], [-7.861, 0.0, -0.048], [-3.93, -3.931, -0.048], [-3.93, 0.0, -0.048], [0.0, 0.0, -0.048], [-7.861, -1.965, 1.39], [-7.861, 1.965, 1.39], [-3.93, -1.965, 1.39], [-3.93, 1.965, 1.39], [-3.93, -5.896, 1.39], [-9.826, -1.965, 2.83], [-1.965, -1.965, 2.83], [-5.896, -1.965, 2.83], [-5.896, 1.965, 2.83], [-5.896, -5.896, 2.83], [-9.826, -3.931, 4.172], [-1.965, -3.931, 4.172], [-5.896, -3.931, 4.172], [-5.896, 0.0, 4.172], [-1.965, 0.0, 4.172], [-7.861, -3.931, 5.513], [-7.861, 0.0, 5.513], [-3.93, -3.931, 5.513], [-3.93, 0.0, 5.513], [0.0, 0.0, 5.513], [-7.865, -1.968, 6.956], [-7.855, 1.969, 6.957], [-3.93, -1.965, 6.954], [-3.937, 1.964, 6.956], [-3.923, -5.895, 6.957], [-5.895, -5.895, 8.386], [-5.897, -1.959, 8.393], [-1.962, -1.968, 8.393], [-5.895, 1.98, 8.415], [-9.823, -1.978, 8.414], [-5.904, 0.005, 9.738], [-1.942, 0.004, 9.731], [-5.917, -3.931, 9.73], [-9.815, -0.002, 9.737], [-9.823, -3.929, 9.793], [-3.914, 0.021, 11.037], [-3.945, -3.948, 11.034], [-7.86, 0.003, 11.107], [-7.875, 3.893, 11.137], [-7.84, -3.886, 11.141], [-3.931, -1.965, 12.431], [-3.928, 1.964, 12.542], [-3.924, -5.889, 12.537], [-7.832, 1.922, 12.618], [-7.885, -1.913, 12.622], [-5.816, -1.691, 13.952], [-2.041, -2.207, 13.95], [-5.889, -5.905, 14.014], [-5.817, 2.006, 14.131], [-9.902, -1.984, 14.136], [-4.857, 0.036, 15.627], [-2.982, -3.934, 15.636], [-9.804, -3.916, 15.798], [-2.096, -1.014, 16.09], [-7.209, -5.284, 16.093], [-4.535, -6.453, 16.091], [-5.734, -2.866, 16.101], [-8.36, -1.314, 16.169], [-7.334, 1.362, 16.169], [-3.912, -1.937, 18.071], [-5.236, 2.002, 18.072], [-10.446, -1.965, 18.086], [-7.855, 3.352, 18.127], [-7.832, -3.305, 18.125], [-9.199, 0.695, 18.144], [-6.49, -0.648, 18.148], [-5.133, -4.566, 18.204], [-2.683, 0.687, 18.203], [-7.181, -5.21, 20.206], [-5.87, -2.601, 20.182], [-4.614, 0.022, 20.184], [-4.565, -6.526, 20.202], [-3.211, -3.909, 20.188], [-1.954, -1.279, 20.186], [-9.803, -3.919, 20.171], [-8.498, -1.304, 20.167], [-7.186, 1.363, 20.159], [-5.206, -4.54, 22.226], [-3.91, -1.953, 22.225], [-2.622, 0.672, 22.22], [-10.454, -1.942, 22.224], [-9.138, 0.684, 22.212], [-7.848, 3.321, 22.228], [-7.844, -3.251, 22.224], [-6.548, -0.634, 22.213], [-5.22, 1.978, 22.227], [-3.235, -3.907, 24.277], [-1.942, -1.278, 24.254], [-4.58, -6.483, 24.253], [-8.499, -1.278, 24.273], [-7.196, 1.334, 24.242], [-9.804, -3.905, 24.235], [-5.898, -2.589, 24.278], [-4.578, -0.018, 24.255], [-7.186, -5.215, 24.256]]}}], "notes_on_the_results": {"notes": ["the search could add or remove atoms at the chemical potentials given, as if from a reservoir, and the interface energy includes what that gained; had the two crystals been their only source, with pure elements left over or the alloy's proportions shifted, the same cells would give 0.76 J/m², or less if those elements reacted in turn", "along (001) this ordered alloy is a stack of pure planes, and the search tried only three of each face's four endings, so which parent compound's layer meets the contact, and a surplus of up to a plane, may come from that limit or from only a slight preference"]}, "run_times": ["structure search with the learned potential PET-MAD, 7 runs (89 to 186 atoms): 302 to 740 s each on 16 vCPUs (AMD EPYC, Intel Xeon).", "r²SCAN relaxation in our DFT code, 4 runs (124 to 186 atoms): 262 to 410 s each on 16 vCPUs (AMD EPYC).", "r²SCAN single point in our DFT code (186 atoms): 1,011 s on 60 vCPUs (Intel Xeon).", "r²SCAN single point in our DFT code, 2 runs (158 to 185 atoms): 302 to 501 s each on 60 vCPUs (AMD EPYC, Intel Xeon).", "r²SCAN single point in our DFT code (124 atoms): 258 s on 16 vCPUs (AMD EPYC)."]}